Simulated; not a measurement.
{"formula": "K3GdF6", "space_group": "P2_1/c", "property": "relaxed structure and ground state", "method": {"name": "PBE0", "program": "dft", "in_general": "The crystal is relaxed with density functional theory in a plane-wave PAW code, using PBE0, a hybrid functional with a quarter of exact exchange, with spin. DFT starts from a learned potential's guess (PET-MAD or PET-OMat) where that lies near the starting structure, and from the starting structure too where the guess goes far. A few collinear magnetic orders are tried wherever a moment survives, and the relaxation keeps the starting symmetry unless such an order lowers it. All this is at 0 K, for perfectly ordered crystals, without zero-point energy, spin–orbit coupling, a Hubbard U or long-range dispersion forces. Here r²SCAN relaxes each crystal first and searches its magnetic orders. PBE0 then relaxes it again on a coarser k-mesh, and its energy is corrected to the usual mesh by the change that r²SCAN shows between the two. In HSE06, where we tested it, that leaves an error of about 2 meV per atom in an insulator, and up to 20 in a metal. Where both functionals give a crystal no moments and a gap of over 0.15 eV, and r²SCAN shows that the coarser mesh displaces its structure, that is corrected in the same way."}, "structure": {"cell": {"a": 6.392, "b": 6.643, "c": 11.062, "beta": 124.09}, "sites": [["K", "2a", 0, 0, 0], ["K", "4e", 0.2236, 0.051, 0.7413], ["Gd", "2d", 0.5, 0, 0.5], ["F", "4e", 0.1671, 0.1779, 0.4498], ["F", "4e", 0.2491, 0.7302, 0.4207], ["F", "4e", 0.3971, 0.0685, 0.2759]], "relaxed_in": "PBE0", "starting_structure": "a calculated one from the Materials Project", "before_relaxation": {"space_group": "P2_1/c", "cell": {"a": 6.321, "b": 6.611, "c": 10.834, "beta": 124}, "sites": [["K", "2a", 0, 0, 0], ["K", "4e", 0.2217, 0.0571, 0.7424], ["Gd", "2d", 0.5, 0, 0.5], ["F", "4e", 0.1635, 0.1791, 0.448], ["F", "4e", 0.2471, 0.7288, 0.4207], ["F", "4e", 0.3966, 0.0674, 0.2717]]}}, "values": {"volume_Å3_per_atom": 19.45, "density_g_per_cm3": 3.32, "formation_energy_eV_per_atom": -3.424, "band_gap_eV": 8.99, "least_direct_gap_eV": 8.99, "magnetic_order": "ferromagnetic", "net_spin_moment_μB_per_formula_unit": 7.0, "largest_atomic_spin_moment_μB": 6.84}, "notes_on_the_results": {"notes": ["Relaxed K₃GdF₆: space group P2_1/c, 20 atoms in the primitive cell, 19.45 Å³ per atom, 3.32 g/cm³", "Neighbours: K1 has 6 F (2 at 2.59, 2 at 2.68 and 2 at 2.70 Å) [KF₆ octahedron, angles 82 to 98°]. K2 has 7 F at 2.66 to 3.15 Å [1 more F at 3.55 Å]. Gd has 6 F (2 at 2.22 and 4 at 2.23 Å) [GdF₆ octahedron]. F1 has 1 Gd at 2.22 Å and 4 K (2 at 2.59 to 2.66 and 2 at 3.10 to 3.15 Å). F2 has 1 Gd at 2.23 Å and 3 K (1 at 2.66, 1 at 2.68 and 1 at 2.90 Å). F3 has 1 Gd at 2.23 Å and 3 K (1 at 2.66 and 2 at 2.70 Å). The shortest K–K distance is 3.71 Å and K–Gd 3.81 Å.", "Formation energy: −3.424 eV per atom, from bcc K (space group Im-3m), ferromagnetic hcp Gd (space group P6_3/mmc) and F₂ molecules.", "Magnetism: undecided, since PBE0 can't rank its best parallel and opposed orders. The results here are for the one that is ferromagnetic, with a net moment of 7.00 μB per formula unit (μ₀M = 0.419 T). The moments within atomic spheres, whose radii are about 0.4 of each atom's shortest bond and so grow with it, are Gd 6.84 μB. r²SCAN searched the magnetic orders from eight collinear starts, and its best with opposed spins was then relaxed in PBE0 too. In PBE0 that lies within 0.1 meV per Gd of parallel spins, which is too little to rank them. In r²SCAN itself, the best order with opposed spins lies within 0.1 meV per Gd of parallel spins.", "r²SCAN had relaxed the crystal to 18.87 Å³ per atom.", "Band gap (PBE0): 8.99 eV, direct, at Γ. Both edges belong to the majority spin. On this structure r²SCAN's gap is 6.32 eV, from Γ to the zone-boundary point k = (0.5, 0, 0), and its least direct gap within one spin is 6.35 eV. Here k is in the reciprocal axes of the conventional cell."]}, "run_times": {"this_calculation": ["r²SCAN single point, 7 runs (20 atoms, spin-polarised): from 12 s (18 k-points) to 55 s (24 k-points) on 4 vCPUs, summing to 3.5 min.", "r²SCAN single point, 12 runs (spin-polarised): from 7 s (40 atoms, 12 k-points, light settings) to 38 s (40 atoms, 48 k-points) on 16 vCPUs, summing to 3.6 min.", "r²SCAN relaxation (20 atoms, 24 k-points, spin-polarised, 5 steps): 16 s on 16 vCPUs (Intel Xeon).", "PBE0 single point (20 atoms, 18 k-points, spin-polarised): 42 s on 16 vCPUs (AMD EPYC).", "PBE0 single point (40 atoms, 9 k-points, spin-polarised): 39 s on 32 vCPUs (AMD EPYC).", "PBEsol+U single point, 2 runs (spin-polarised): 20 s (20 atoms, 8 k-points) and 38 s (40 atoms, 9 k-points) on 4 vCPUs (Intel Xeon).", "PBE0 single point (20 atoms, 18 k-points, spin-polarised): 6.3 min on 16 vCPUs (Intel Xeon).", "PBE0 single point (40 atoms, 9 k-points, spin-polarised): 3.4 min on 32 vCPUs (AMD EPYC).", "PBE0 relaxation (40 atoms, 9 k-points, spin-polarised, 4 steps): 2.0 min on 32 vCPUs (AMD EPYC).", "PBE0 relaxation (20 atoms, 18 k-points, spin-polarised, 4 steps): 1.9 min on 16 vCPUs (AMD EPYC).", "r²SCAN single point with band energies, 2 runs (20 atoms, 96 k-points, spin-polarised): 21 s (bands at 80 k-points) and 26 s (bands at 31 k-points) on 16 vCPUs.", "PBE0 single point with band energies (20 atoms, 18 k-points, bands at 2 k-points, spin-polarised): 33 s on 16 vCPUs (AMD EPYC).", "Together these used 7.3 vCPU-hours."]}}